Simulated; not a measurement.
{"formula": "Ba6Hf5S16", "space_group": "I4/mmm", "property": "lattice thermal conductivity", "of": {"temperature_K": 300}, "method": {"name": "harmonic phonons by finite displacements in r²SCAN+rVV10", "program": "Our DFT code for the forces and phonopy 4.13 for the interpolation, with our own scripts for the force constants and sums", "known_error": "In our tests of r²SCAN, 11 of 136 crystals with a measured structure had an imaginary mode, and in 7 crystals whose lowest mode was at 20i to 73i cm⁻¹, VASP's lay within 9 cm⁻¹ of it."}, "notes": ["Wavevectors q are in the reciprocal axes of the conventional cell.", "The values leave out spin–orbit coupling."], "caution": "The crystal's structure or ground state is in some doubt; see the notes after the results.", "structure": {"cell": {"a": 4.968, "c": 55.343}, "sites": [["Ba", "4e", 0, 0, 0.2821], ["Ba", "4e", 0, 0, 0.3672], ["Ba", "4e", 0, 0, 0.4555], ["Hf", "2a", 0, 0, 0], ["Hf", "4e", 0, 0, 0.0903], ["Hf", "4e", 0, 0, 0.1813], ["S", "4c", 0, 0.5, 0], ["S", "4e", 0, 0, 0.045], ["S", "4e", 0, 0, 0.135], ["S", "4e", 0, 0, 0.2261], ["S", "8g", 0, 0.5, 0.0897], ["S", "8g", 0, 0.5, 0.1788]], "relaxed_in": "r²SCAN+rVV10", "starting_structure": "a calculated one from the Materials Project"}, "values": {"conductivity_W_per_m_K": null}, "ground_state": {"method": "r²SCAN+rVV10", "program": "our DFT code", "energy_above_hull_meV_per_atom": 17, "magnetic_order": "none"}, "notes_on_the_results": {"notes": ["No conductivity was calculated, since the Boltzmann equation needs every phonon to be real.", "There are imaginary modes at 2 of the 4 wavevectors that were calculated. The lowest calculated mode is 92i cm⁻¹ at q = (1/2, 1/2, 0). It has 100% of its kinetic energy on S, and moves the atoms mostly perpendicular to c. S moves furthest. So the crystal would distort at 0 K, unless zero-point motion prevents it. Heat can make such a structure stable, which harmonic phonons can't show.", "The remaining notes are on the crystal's structure and ground state.", "At its size, the gap in r²SCAN+rVV10 is typically 20 to 40% too narrow, by our tests, and can be under half the real one."]}, "run_times": {"this_property": ["Our DFT code, r²SCAN+rVV10 single point, 79 runs: from 46 s (27 atoms, 200 k-points) to 8.1 min (54 atoms, 100 k-points) on 16 vCPUs, summing to 4.7 h.", "Our DFT code, r²SCAN DFPT permittivity and Born charges with their ground state (27 atoms, 49 k-points, further k-points of its own for the field's response): 4.1 min on 16 vCPUs (AMD EPYC).", "phonopy, phonon spectrum and thermal properties from given force constants (27 atoms): 6 s on 4 vCPUs (AMD EPYC).", "phonopy, phonon density of states from given force constants (27 atoms): 3 s on 4 vCPUs (AMD EPYC).", "Together these used 76 vCPU-hours."]}}